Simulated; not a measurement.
{"formula": "La4AsPTe2", "space_group": "P2/m", "property": "optical response and colour of a metal", "method": {"name": "r²SCAN+rVV10", "program": "dft", "known_error": "In our tests on 21 metals, its reflectance near 633 nm missed the measured one by 4 percentage points in the median, but by 19 to 28 in copper, TiN and AuAl₂, and in an earlier test by 38 in VN."}, "notes": ["The spectrum is that of independent particles, without local fields or spin–orbit coupling. The free electrons' damping isn't calculated, but taken as 0.1 eV. The transitions between bands are smeared by 0.1 eV, and their lifetimes, which would smooth peaks and dips, are left out.", "A reflectance is a flat surface's at normal incidence, and the colour is that of its mirror reflection in daylight. They and ε are means over polarisations. The film is free-standing and has that mean ε, and the sunlight is AM1.5G. The sphere is far smaller than the wavelength, and a value for a range is a mean over photon energy.", "r²SCAN+rVV10 misplaces the f levels of La, so the transitions from or to them are unreliable.", "The lowest plasmon is taken as the first energy at which ε₁ rises through zero with an ε₂ under 2, or under 5 if that zero is sharp. The strongest peak of energy loss can lie far higher."], "structure": {"cell": {"a": 7.619, "b": 4.395, "c": 7.829, "beta": 108.88}, "sites": [["La", "2m", 0.2644, 0, 0.7807], ["La", "2n", 0.2446, 0.5, 0.2218], ["As", "1a", 0, 0, 0], ["P", "1e", 0.5, 0.5, 0], ["Te", "1f", 0, 0.5, 0.5], ["Te", "1g", 0.5, 0, 0.5]], "relaxed_in": "r²SCAN+rVV10", "starting_structure": "a calculated one from the Alexandria database"}, "values": {"unscreened_plasma_energy_of_free_electrons_eV": 3.44, "least_unscreened_plasma_energy_over_polarisations_eV": 2.9, "polarisation_of_plasmon_and_onset": "in the direction in which the crystal conducts best", "lowest_plasmon_eV": 1.41, "interband_onset_eV": null, "width_of_clear_window_above_plasmon_eV": 0.43, "reflectance_percent": {"450 nm": 28, "550 nm": 27, "633 nm": 21, "650 nm": 19}, "permittivity_at_633_nm": {"ε1": 6.8, "ε2": 1.6}, "interband_ε2": {"0.5 eV": 8.5, "0.75 eV": 10, "1 eV": 5.8, "1.25 eV": 2.4, "1.5 eV": 1.3, "2 eV": 1.6, "3 eV": 5.6, "5 eV": 8.7}, "colour_CIELAB": {"L*": 58, "a*": -7, "b*": -3, "C*": 8}, "sunlight_absorbed_by_an_opaque_piece_percent": 64, "daylight_through_a_10_nm_film_percent": 62, "width_of_hyperbolic_range_eV": 0.0, "absorption_of_a_small_sphere_in_water_um2_per_um3": {"400 to 700 nm": 7.6, "700 to 1350 nm": 17}, "mean_interband_ε2_from_800_to_2500_nm": 5.3}, "ground_state": {"method": "r²SCAN+rVV10", "program": "dft", "energy_above_hull_meV_per_atom": 0, "magnetic_order": "none"}, "notes_on_the_results": {"notes": ["The free electrons' plasma energy is 3.44 eV (3.7 along a, 3.7 along b and 2.9 perpendicular to the ab plane). The plasmon is given for light polarised in the direction in which the crystal conducts best. With the transitions between bands, the lowest plasmon lies at 1.41 eV, where that polarisation's ε₁ rises through zero and ε₂, with the free electrons' part, is 1.4.", "Up to 8 eV, the mean ε₂ of the transitions between bands has local peaks of 12 at 0.8 eV and 10 at 4.0 eV. For light polarised in the direction in which the crystal conducts best, the ε₂ of the transitions between bands is already over 1 at 0.3 eV, the lowest energy that is looked at, so no onset is given. But it falls under 1 higher up. Counting only energies below 5 eV, it stays there longest from 1.40 eV, and that stretch ends at 1.84 eV. It stays under 1 from the plasmon up to 1.84 eV, which is a clear window of 0.43 eV.", "Between 0.5 and 5 eV, a small sphere of it in water absorbs with its most prominent peak at 1.24 eV, where its cross-section for each volume is 48 μm² per μm³ and ε is −3.2 + 2.0i for the polarisation that absorbs most. The sphere's plasmon needs ε₁ near −3.5 and a small ε₂.", "From 0.62 eV to 0.81 eV, ε₁ is negative for one polarisation and positive for another, and that is the widest of several such stretches. But to count as hyperbolic it has to be larger in size than ε₂ in both, and no such range is 0.05 eV wide. Within that stretch it comes nearest at 0.68 eV, where ε is −26 + 9.9i along b and 7.3 + 12i perpendicular to the ab plane."]}, "run_times": {"this_property": ["r²SCAN+rVV10 single point with independent-particle optics (8 atoms, 240 k-points, 115 empty bands, k·p interpolation between the k-points): 20 min on 16 vCPUs (AMD EPYC)."]}}